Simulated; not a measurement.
{"formula": "LaSbTe", "space_group": "Pnma", "property": "electric field gradients and quadrupole couplings", "method": {"name": "r²SCAN+rVV10", "program": "dft", "known_error": "In our tests on 74 crystals, 83 quadrupole couplings of various elements lay typically 10% from the measured ones, and within 25% four times in five, though small ones can be far off."}, "notes": ["The gradients are for atoms at rest. Vzz is the tensor's principal value of largest size. A coupling is the size of eQVzz/h, for the isotope's tabulated quadrupole moment Q (Stone, IAEA, INDC(NDS)-0833, 2021).", "Spin–orbit coupling is left out, which can move the gradients at and beside Sb and Te. In our tests it moved some heavy elements' by next to nothing, and Bi's in Bi₂Se₃ by over half.", "The remaining notes are on the crystal's structure and ground state.", "Without spin–orbit coupling, a narrow gap in r²SCAN+rVV10 of a compound of Sb, Te, Hg or Tl can be too wide as well as too narrow."], "caution": "Some of these results are doubtful; see the notes after them.", "values": {"sites": {"La": {"Vzz_1e21_V_per_m2": -2.6, "asymmetry": 0.64, "isotope": "139La", "quadrupole_coupling_size_MHz": 12.9, "highest_NQR_line_MHz": 2.65}, "Sb": {"Vzz_1e21_V_per_m2": -41.1, "asymmetry": 0.25, "Vzz_axis": "at 89° to its shortest bond (to Sb)", "isotope": "121Sb", "quadrupole_coupling_size_MHz": 540, "highest_NQR_line_MHz": 160}, "Te": {"Vzz_1e21_V_per_m2": 3.8, "asymmetry": 0.86}}}, "structure": {"cell": {"a": 8.095, "b": 4.362, "c": 10.679}, "sites": [["La", "4c", 0.2145, 0.25, 0.1569], ["Sb", "4c", 0.1039, 0.25, 0.4575], ["Te", "4c", 0.0891, 0.25, 0.8442]], "relaxed_in": "r²SCAN+rVV10", "starting_structure": "a calculated one from the Alexandria database"}, "ground_state": {"method": "r²SCAN+rVV10", "program": "dft", "energy_above_hull_meV_per_atom": 28, "magnetic_order": "none"}, "notes_on_the_results": {"notes": ["By Löwdin's projections, Sb's p orbital along the axis of Vzz holds 1.40 electrons, and the two across it 0.99 each on average. These counts move charge from anions to cations, so they compare only between sites with like neighbours, and to about 0.03 electron. In our tests such counts followed large changes of a gradient, but not always those of about 10%.", "Where the asymmetry is near 1, Vzz's sign and axis say little.", "The remaining notes are on the crystal's structure and ground state.", "The crystal lies 28 meV per atom above another structure of this formula, one from the Materials Project in space group P4/nmm."]}, "run_times": {"this_property": ["r²SCAN+rVV10 single point with electric field gradients (12 atoms, 120 k-points): 29 s on 4 vCPUs (AMD EPYC).", "r²SCAN+rVV10 single point (12 atoms, 120 k-points): 43 s on 4 vCPUs (AMD EPYC).", "Together these used 4.8 vCPU-minutes."]}}